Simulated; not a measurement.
{"formula": "K2Au2ThTe4", "space_group": "C2/m", "property": "relaxed structure and formation energy", "method": {"name": "r²SCAN+rVV10", "program": "our DFT code"}, "notes": ["A learned potential took the relaxation's first steps, and DFT finished it. No distortion of lower symmetry was looked for, except any that an order of spins or orbitals brings, so the crystal may be unstable against one.", "The values with spin–orbit coupling rest on a further run, with no atom moved. All the others leave it out. In our tests on ThN and ThTe, the coupling raised the formation energy by 0.01 eV per atom in our DFT code, but by 0.06 and 0.03 in VASP.", "The hull is built from a list of measured and predicted phases of these elements, in the same method. Most of those were relaxed by a learned potential and then loosely by DFT, which in a few left the potential's cell as it was.", "In our tests the cohesive energies of 22 transition metals missed by 0.4 eV per atom on average, and a compound carries its elements' errors in proportion.", "In our tests the cohesive energies of Th to Cm missed by up to 1 eV per atom.", "A label such as Te1 counts that element's sites, in the structure's order.", "The formation energy is relative to bcc K, fcc Au, fcc Th and trigonal Te.", "Our list of phases has no other structure of this formula, so none was compared.", "Thorium has no stable isotope, so this crystal is radioactive.", "Without spin–orbit coupling, a narrow gap in r²SCAN+rVV10 of a compound of Sb, Te, Hg or Tl can be too wide as well as too narrow."], "caution": "Some of these results are doubtful; see the notes after them.", "structure": {"cell": {"a": 16.425, "b": 4.518, "c": 8.358, "beta": 110.09}, "sites": [["K", "4i", 0.1363, 0, 0.5879], ["Au", "4i", 0.343, 0, 0.9885], ["Th", "2a", 0, 0, 0], ["Te", "4i", 0.2024, 0, 0.2042], ["Te", "4i", 0.4914, 0, 0.2612]], "relaxed_in": "r²SCAN+rVV10", "before_relaxation": {"source": "a calculated one from the Alexandria database", "space_group": "C2/m", "cell": {"a": 18.238, "b": 4.606, "c": 8.369, "beta": 114.44}, "sites": [["K", "4i", 0.1417, 0, 0.6347], ["Au", "4i", 0.3593, 0, 0.9426], ["Th", "2a", 0, 0, 0], ["Te", "4i", 0.1919, 0, 0.2436], ["Te", "4i", 0.4909, 0, 0.2585]]}}, "values": {"formation_energy_eV_per_atom": -0.981, "energy_above_hull_meV_per_atom": 27, "cohesive_energy_eV_per_atom": 3.85, "band_gap_eV": 0.66, "gap_is_direct": true, "least_direct_gap_eV": 0.66, "density_g_per_cm3": 6.92, "volume_Å3_per_atom": 32.36, "magnetic_order": "none", "formation_energy_with_spin_orbit_eV_per_atom": -0.971, "band_gap_with_spin_orbit_eV": 0.62, "least_direct_gap_with_spin_orbit_eV": 0.62, "dimensions_of_bonding": 3, "is_polar": false, "nearest_neighbours_Å": {"Au–Te": 2.71, "Th–Te": 3.17, "K–Te": 3.46}, "neighbours": {"K": "7 Te at 3.46 to 3.72 Å", "Au": "4 Te (1 at 2.71, 2 at 2.73 and 1 at 3.38 Å) and 2 Th at 3.41 Å [AuTe₄, with angles of 98, 103, 112 and 119°; 1 more Te at 3.96 Å]", "Th": "6 Te (2 at 3.17 and 4 at 3.18 Å) and 4 Au at 3.41 Å [ThTe₆ octahedron, angles 85 to 95°]", "Te1": "3 Au (2 at 2.73 and 1 at 3.38 Å, the nearest two 112° apart), 1 Th at 3.17 Å and 3 K (2 at 3.46 and 1 at 3.72 Å)", "Te2": "1 Au at 2.71 Å, 2 Th at 3.18 Å and 4 K (2 at 3.59 and 2 at 3.71 Å)"}, "shortest_distances_of_other_pairs_Å": {"Au–Au": 3.86, "K–Au": 3.86}, "lowest_mixture_of_other_formulas": [{"formula": "KAuThTe3", "space_group": "Cmcm", "share_of_atoms": 0.667, "formation_energy_eV_per_atom": -1.147, "structure_is_from": "OQMD"}, {"formula": "KAuTe", "space_group": "P6_3/mmc", "share_of_atoms": 0.333, "formation_energy_eV_per_atom": -0.73, "structure_is_from": "the Materials Project"}], "energy_above_that_mixture_meV_per_atom": 27}, "notes_on_the_results": {"notes": ["With a gap as narrow as this crystal's, r²SCAN+rVV10 can put the wrong valley lowest, as it does in Ge.", "The crystal's relaxation moved far from the starting structure.", "Through its 4 Te, Au shares edges with 2 Au and 2 Th, and corners with 2 Au (Au–Te–Au 112°) and 1 Th. Through its 6 Te, Th shares edges with 4 Au and 2 Th, and corners with 2 Au. That count leaves out K.", "No moments survive from a start with parallel spins.", "The band gap is direct, at Γ."], "on_the_method": {"known_error": "On compounds with a large volume per atom in our tests, it missed measured formation enthalpies by 0.06 eV per atom and volumes by 1.7% on average. Its competing phases and elements may have used any of our builds. Put on one zero, their energies agreed within 0.13 meV per atom in nine of ten, but about one magnetic run in fifty ended in another state."}}, "run_times": {"relaxation_and_ground_state": ["The learned potential PET-MAD, first guess at the structure, which DFT may not use (9 atoms): 15 s on 4 vCPUs (AMD EPYC).", "Our DFT code, r²SCAN+rVV10 single point, 3 runs (9 atoms): from 10 s (48 k-points) to 16 s (36 k-points, spin-polarised) on 4 vCPUs (AMD EPYC), summing to 41 s.", "Our DFT code, r²SCAN+rVV10 relaxation, 2 runs (9 atoms): 13 s (80 k-points, 4 steps) and 19 s (60 k-points, 14 steps) on 16 vCPUs (Intel Xeon).", "Our DFT code, r²SCAN+rVV10 single point with band energies (9 atoms, 80 k-points, bands at 141 k-points): 12 s on 16 vCPUs (Intel Xeon).", "Our DFT code, r²SCAN+rVV10 single point with band energies (9 atoms, 80 k-points, bands at 5 k-points): 12 s on 4 vCPUs (AMD EPYC).", "Our DFT code, r²SCAN+rVV10+SOC single point with band energies (9 atoms, 48 k-points, bands at 10 k-points): 19 s on 16 vCPUs (Intel Xeon).", "Together these used 21 vCPU-minutes."]}}